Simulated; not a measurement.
{"formula": "Sr2Au4ZnIn3", "space_group": "P-4m2", "property": "orbital make-up of the electronic states", "method": {"name": "r²SCAN, with Löwdin's projections of the states", "program": "our DFT code", "known_error": "In our tests on 61 crystals, our DFT code and VASP agreed within 0.05 eV on a centre and 1 point on a share nine times in ten, but another choice of orbitals often changes a share by 10 to 60% of itself, and typically moves a centre by 0.1 eV, or by 0.3 for an early metal's d and 0.7 for a metal's p."}, "notes": ["Our DFT code projects the states on free atoms' orbitals, made orthogonal by Löwdin's method, and our own script averages over energy, so counts and shares are approximate.", "A shell's centre is the mean energy of the middle 80% of its filled states, over all its element's atoms, and its marks are the means around their 10% and 90% points. Its count includes its share of the bonds, so a formally empty shell has one too.", "In our tests against measurement (in arXiv:1505.05245 and arXiv:2007.11150), r²SCAN put the d states of Zn and Cd 1.6 to 3.2 eV too high.", "Energies are from the Fermi level, and states are counted down to −12 eV, or −17 for Zn 3d, In 5s and In 5p. A shell may have gaps between its marks, so its centre is a mean and needn't be a level. Weight in a distant band can pull a mark far out, and the centre too.", "Densities of states are of both spins, and are converged to about 5%, except beside narrow peaks and in dips. Those at the Fermi level are averaged over about 0.1 eV, so beside a steep edge they take in its tail.", "The rest of the states lies in shells that aren't named, such as most elements' outer s, or in no orbital, as between the atoms. Most metals' empty p shells aren't projected on, so their neighbours' counts and shares take in part of that weight.", "The empty d shell of Sr is projected on for the shares, and not for the counts.", "The d shell of Sr is wide enough to take in part of the neighbours' states, so its weight at the Fermi level can be too high.", "These states are calculated without spin–orbit coupling, which would split Au 5d and In 5p."], "values": {"filled_shells": {"Au 5d": {"electrons_per_atom": 9.7, "centre_eV": -4.81, "lower_mark_eV": -5.8, "upper_mark_eV": -3.9}, "Zn 3d": {"electrons_per_atom": 10.0, "centre_eV": -7.42, "lower_mark_eV": -7.5, "upper_mark_eV": -6.9}, "In 5s": {"electrons_per_atom": 1.5, "centre_eV": -5.64, "lower_mark_eV": -8.1, "upper_mark_eV": -1.3}, "In 5p": {"electrons_per_atom": 2.7, "centre_eV": -2.71, "lower_mark_eV": -6.0, "upper_mark_eV": -0.3}}, "states_at_the_fermi_level_per_eV_per_atom": 0.48, "mean_states_per_eV_per_atom_in_ranges_from_the_fermi_level": {"−1.5 to 0 eV": 0.4, "−0.3 to 0 eV": 0.48, "0 to 0.3 eV": 0.46, "0 to 1.5 eV": 0.39}, "shares_at_the_fermi_level_percent": {"In 5p": 45, "Sr 4d": 25, "Au 5d": 7, "In 5s": 4, "the rest": 19}, "states_at_the_fermi_level_per_eV_per_atom_of_its_element": {"Sr 4d": 0.61, "Au 5d": 0.086, "Zn 3d": 0.006, "In 5s": 0.062, "In 5p": 0.71}}, "structure": {"cell": {"a": 4.744, "c": 10.806}, "sites": [["Sr", "2g", 0, 0.5, 0.2483], ["Au", "1a", 0, 0, 0], ["Au", "1b", 0.5, 0.5, 0], ["Au", "2g", 0, 0.5, 0.621], ["Zn", "1c", 0.5, 0.5, 0.5], ["In", "1d", 0, 0, 0.5], ["In", "2g", 0, 0.5, 0.8711]], "relaxed_in": "r²SCAN", "starting_structure": "a calculated one from the Alexandria database"}, "ground_state": {"method": "r²SCAN", "program": "our DFT code", "energy_above_hull_meV_per_atom": 42, "magnetic_order": "none"}, "notes_on_the_results": {"notes": ["Within 1.5 eV of the Fermi level the density of states, per eV and atom and averaged over about 0.1 eV, is highest (0.50) at −0.10 eV. Within 1.5 eV of the Fermi level it is lowest (0.28) at the lower end of that range."]}, "run_times": {"this_property": ["Our DFT code, r²SCAN single point with density of states, 2 runs (10 atoms, 256 k-points, 1,176-point k-mesh for the density of states): 42 s each on 16 vCPUs (AMD EPYC).", "Of these, the runs added for the analysis of the shells (methods run: r²SCAN) used 11 vCPU-minutes.", "Of these, the runs added for the analysis of the Fermi level (methods run: r²SCAN) used 11 vCPU-minutes.", "A calculation may also rest on runs that weren't added for it."]}}